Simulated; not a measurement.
{"formula": "AgSbH2Cl8", "space_group": "C2/m", "property": "refractive index and optical absorption", "method": {"name": "r²SCAN+rVV10 by independent particles, moved to HSE06's gap, without excitons, local fields, phonons or spin–orbit coupling", "program": "dft", "known_error": "In our tests on 54 crystals with direct gaps over 1.2 eV, it missed the refractive index measured below the gap by 3% on average, while Abbe numbers were about a quarter too high, and absorption near the edge was often only half the measured."}, "notes": ["Local fields would lower the index and the absorption most for light polarised perpendicular to its chains. If p, d or f levels of Sb form a band edge, spin–orbit coupling mixes them, which can brighten a weak or forbidden transition, though not one that parity forbids, and can shrink the spread between polarisations.", "The onsets share the error of HSE06's gap. In our tests on 80 compounds of Cu or Ag, HSE06 missed the measured gap by 0.35 eV on average, and was usually too narrow.", "The remaining notes are on the crystal's structure and ground state.", "r²SCAN+rVV10 puts Cu's and Ag's filled d levels too high, so such a compound's gap is typically 1 to 2 eV too narrow, and can close."], "structure": {"cell": {"a": 9.925, "b": 7.464, "c": 7.568, "beta": 91.3}, "sites": [["Ag", "2a", 0, 0, 0], ["Sb", "2c", 0, 0, 0.5], ["H", "4i", 0.2792, 0, 0.8172], ["Cl", "4i", 0.2395, 0, 0.5062], ["Cl", "4i", 0.285, 0, 0.9888], ["Cl", "8j", 0.0011, 0.2291, 0.7239]], "relaxed_in": "r²SCAN+rVV10", "starting_structure": "a calculated one from the Alexandria database"}, "values": {"refractive_index_at_long_wavelengths": 1.82, "electronic_permittivity": 3.32, "refractive_index_at_589_nm": 1.88, "refractive_index_at_589_nm_by_polarisation": {"along b": 1.84, "along a": 1.86, "along c": 1.94}, "birefringence_at_long_wavelengths": 0.091, "birefringence_at_589_nm": 0.102, "abbe_number": null, "onset_of_direct_absorption_at_1_per_μm_eV": 2.56, "onset_above_band_gap_eV": 0.27, "onset_of_direct_absorption_at_10_per_μm_eV": 3.97, "direct_absorption_at_589_nm_per_μm": 0, "efficiency_of_an_ideal_solar_cell_0.5_μm_thick_by_direct_absorption_percent": 8.5}, "ground_state": {"method": "r²SCAN+rVV10", "program": "dft", "energy_above_hull_meV_per_atom": 7, "magnetic_order": "none"}, "notes_on_the_results": {"notes": ["Every transition is moved up by 1.03 eV, which makes the least direct gap 2.29 eV, as in HSE06. That is also its band gap.", "The transition across r²SCAN+rVV10's least direct gap, at Γ, is forbidden or nearly so: its Kane energy 2|p|²/m is under 0.01 eV. No transition at that point up to 3.0 eV higher has a mean Kane energy of 1 eV.", "Some polarisation reaches 1 per μm at 2.49 eV, and at 2.71 eV all of them do, a spread of 0.22 eV. The first polarisation lies nearly perpendicular to the ab plane and the last along c, 8° apart. In between, the strongest absorption falls back to 1.3 per μm, at 2.68 eV.", "Up to 9 eV, the mean ε₂, smoothed by 0.1 eV, has 5 peaks, of which the lowest in energy and the most prominent are 0.40 at 2.9 eV, 1.6 at 4.1 eV, 0.58 at 6.4 eV and 6.3 at 7.7 eV.", "The mean index rises by 0.0740 from 656 to 486 nm, for an Abbe number of 11.9, which doesn't count, since the crystal absorbs at or near those wavelengths.", "Sunlight (AM1.5G) offers 9.1 mA/cm² above the band gap of 2.29 eV, of which a film 500 nm thick on a mirror, with no reflection at its front, absorbs 4.7. With only the radiative loss of a perfect absorber with that gap, a film's efficiency would be 8.5%.", "The remaining notes are on the crystal's structure and ground state.", "The crystal's relaxation began in space group P-1 with 12 atoms in the primitive cell, and ended within 0.03 Å of the higher symmetry of space group C2/m."]}, "run_times": {"this_property": ["HSE06 single point with band energies (12 atoms, 60 k-points, bands at 9 k-points): 20 s on 16 vCPUs (AMD EPYC).", "r²SCAN+rVV10 single point with independent-particle optics (12 atoms, 60 k-points, 99 bands, k·p interpolation between the k-points): 72 s on 4 vCPUs (AMD EPYC).", "r²SCAN+rVV10 single point with independent-particle optics (12 atoms, 60 k-points, 1 k-point for the optics, 18 empty bands): 11 s on 16 vCPUs (AMD EPYC).", "Together these used 13 vCPU-minutes."]}}